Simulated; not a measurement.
{"formula": "Fe2AsP3", "space_group": "Pm", "property": "Pockels effect", "method": {"name": "r²SCAN perturbation theory for χ⁽²⁾, the Raman tensors, the Born charges and the vibrations at Γ, in a clamped cell at 0 K and at low optical frequency", "program": "The DFT code, with our own scripts for combining those by Veithen, Gonze and Ghosez's formula", "known_error": "In our tests on three crystals whose gaps in r²SCAN are under 1.5 eV, CdSe's r was 0.9 times the measured one, GaAs's 1.4 times, and CuCl's had the wrong sign."}, "notes": ["r is in Voigt's notation, with x, y and z along a, b and c. Symmetry gives the entries that aren't listed, and all change sign in the inverted crystal.", "Each largest value is over all polarisations of the light and directions of the field. The field's sense, which isn't given, is the one that makes r positive, and its parts' signs follow that.", "A field E changes the refractive index n by −n³rE/2.", "The electrons' and the ions' parts are given for the six largest entries only.", "The remaining notes are on the crystal's structure and ground state.", "r²SCAN puts the magnetic metals Cr, Fe and Co too low in energy beside many of their compounds, so one that has been made can seem unstable, most of all where that element is among its competing phases."], "structure": {"cell": {"a": 5.01, "b": 2.759, "c": 5.72, "beta": 90.67}, "sites": [["Fe", "1a", 0, 0, 0], ["Fe", "1b", 0.4839, 0.5, 0.5139], ["As", "1a", 0.8254, 0, 0.3768], ["P", "1a", 0.1757, 0, 0.6466], ["P", "1b", 0.3236, 0.5, 0.1382], ["P", "1b", 0.6671, 0.5, 0.8777]], "relaxed_in": "r²SCAN", "starting_structure": "a calculated one from the Open Quantum Materials Database"}, "values": {"largest_r_pm_per_V": 1.65, "largest_n3r_pm_per_V": 143, "largest_n3r_over_the_permittivity_along_the_field_pm_per_V": 4.88, "of_the_largest_r": {"light_polarised": "at θ = 66° from z and φ = 0° from x", "field": "at θ = 63° from z and φ = 0° from x", "electrons_part_pm_per_V": 1.17, "ions_part_pm_per_V": 0.48, "clamped_permittivity_along_the_field": 29.4, "vibrations_that_give_most": [{"frequency_cm-1": 331, "part_pm_per_V": 0.17, "kinetic_energy": "39% on P, 35% on Fe and 26% on As"}, {"frequency_cm-1": 448, "part_pm_per_V": 0.14, "kinetic_energy": "93% on P"}, {"frequency_cm-1": 390, "part_pm_per_V": 0.12, "kinetic_energy": "65% on P and 34% on Fe"}]}, "r_pm_per_V": {"r11": -1.35, "r21": -0.65, "r31": -0.58, "r13": -0.56, "r33": -0.35, "r62": -0.35, "r51": -0.34, "r53": -0.31, "r23": -0.22, "r42": -0.01}, "electrons_parts_pm_per_V": {"r11": -1.0, "r21": -0.19, "r31": -0.23, "r13": -0.3, "r33": -0.09, "r62": -0.18}, "ions_parts_pm_per_V": {"r11": -0.35, "r21": -0.46, "r31": -0.35, "r13": -0.26, "r33": -0.26, "r62": -0.17}, "refractive_indices_for_light_polarised": {"along b": 4.206, "along a": 4.385, "along c": 4.597}}, "ground_state": {"method": "r²SCAN", "program": "dft", "energy_above_hull_meV_per_atom": 29, "magnetic_order": "none"}, "notes_on_the_results": {"notes": ["The electrons' response keeps r²SCAN's own gap, which is about 0.5 eV on its k-mesh, though a mesh can miss the band edges. The cell is clamped, as above its acoustic resonances, so the part that a piezoelectric strain adds is left out.", "The product n³r is largest for about the same light and field as r.", "The ratio of n³r to the clamped permittivity along the field is largest for about the same light and field as r.", "The remaining notes are on the crystal's structure and ground state.", "At its size, the gap in r²SCAN is typically 20 to 40% too narrow, by our tests, and can be under half the real one."]}, "run_times": {"this_property": ["r²SCAN DFPT Raman tensors and χ⁽²⁾ with their ground state (6 atoms, 160 k-points, 728-point k-mesh for the density and further k-points of its own for the field's response): 96 s on 16 vCPUs (AMD EPYC).", "r²SCAN DFPT Γ-point phonons, permittivity and Born charges with their ground state (6 atoms, 270 k-points, further k-points of its own for the field's response): 33 s on 16 vCPUs (AMD EPYC).", "Together these used 34 vCPU-minutes."]}}